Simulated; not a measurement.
{"formula": "UHIBr", "space_group": "R3m", "property": "effective masses", "method": {"name": "r²SCAN+rVV10 without spin–orbit coupling or phonons, as the bare bands' conductivity masses, averaged over each edge's carriers at 300 K", "program": "The DFT code and BoltzTraP2 26.3.1", "known_error": "We have no test on magnets or on bands as narrow as its holes', whose masses depend strongly on the functional, and whose real carriers often hop as small polarons."}, "notes": ["A carrier's mass is the harmonic mean over directions.", "The distance to the next band is the least at one k-point, among the states within 0.1 eV of the edge.", "The masses are averaged over magnetic domains.", "The moments are held in their order, which a real crystal may have lost at 300 K. Another order, even of nearly the same energy, can halve or double a heavy mass.", "Values are capped at 50 mₑ. A heavier mass is only rough, and the interpolation's noise can make it far too light.", "The magnetic cell is 4 times as large as the crystal's primitive cell. That folds the bands, so the next band can be the same one, brought from another wavevector.", "In reality an actinide's 5f bands are much changed by spin–orbit coupling and by correlation, which are left out, so the figures for any edge that is made of them are only a rough guide.", "The remaining notes are on the crystal's structure and ground state.", "A partly filled 5f shell has several states in r²SCAN, and a calculation can end in one that is up to 0.1 eV per atom above the lowest, with another gap and another ranking of the magnetic orders.", "The ground state's moments on uranium are the spins alone, without the orbital moments that spin–orbit coupling brings. The real moments on uranium, and their order, may be quite different, or they may vanish.", "r²SCAN puts the filled 5f levels of uranium too high and the empty ones too low, so the real gap may be much wider than r²SCAN's, as it was by 1.5 to 2 eV in our tests of three dioxides.", "With spin–orbit coupling a gap in r²SCAN+rVV10 is usually too narrow, so it needn't be nearer the real one than the gap without.", "r²SCAN+rVV10 can choose the wrong magnetic order, or give one to a crystal that really has none."], "caution": "Some of these results are doubtful; see the notes after them.", "structure": {"cell": {"a": 4.034, "c": 22.236}, "sites": [["U", "3a", 0, 0, 0], ["H", "3a", 0, 0, 0.3317], ["I", "3a", 0, 0, 0.5678], ["Br", "3a", 0, 0, 0.7537]], "relaxed_in": "r²SCAN+rVV10", "starting_structure": "a calculated one from the Alexandria database"}, "values": {"electron_mass_mₑ": 1.6, "electron_masses_by_direction_mₑ": {"in the ab plane": 1.1, "along c": 11}, "electron_density_of_states_mass_mₑ": 1.9, "effective_density_of_conduction_states_at_300_K_per_cm3": 6.6e+19, "distance_to_the_next_conduction_band_of_its_spin_eV": 0.09, "hole_mass_mₑ": 20, "hole_masses_by_direction_mₑ": {"in the ab plane": 14, "along c": "over 50"}, "hole_density_of_states_mass_mₑ": 14, "effective_density_of_valence_states_at_300_K_per_cm3": 1.4e+21, "distance_to_the_next_valence_band_of_its_spin_eV": 0.0}, "ground_state": {"method": "r²SCAN+rVV10", "program": "dft", "energy_above_hull_meV_per_atom": 1, "magnetic_order": "antiferromagnetic"}, "notes_on_the_results": {"notes": ["Holes: 13.7 mₑ in the ab plane and 150 along c, with a harmonic mean of 19.6. Their density-of-states mass, with all bands and valleys, is 14.3 mₑ. At the edge's own wavevector, the next band of its spin lies 0.08 eV lower. Among the states within 0.1 eV of the edge, that vertical distance falls to zero.", "The gap of these bands, 0.97 eV, is well under HSE06's, 2.17, so their edges may be other states than the real ones, or have other shapes."]}, "run_times": {"this_property": ["r²SCAN+rVV10 single point with band energies, 5 runs (16 atoms, 128 k-points, spin-polarised): from 4.9 min (bands at 44 k-points) to 9.3 min (bands at 320 k-points) on 16 vCPUs (Intel Xeon), summing to 34 min.", "BoltzTraP2, band interpolation and Boltzmann transport (16 atoms, 24 bands, 346 irreducible k-points): 8 s on 4 vCPUs (AMD EPYC).", "Together these used 9.1 vCPU-hours."]}}